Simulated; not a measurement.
{"formula": "Ba2NpNbO6", "space_group": "C2/m", "property": "relaxed structure and formation energy", "method": {"name": "r²SCAN", "program": "dft", "known_error": "On compounds of Pa to Cm in our tests, with or without rVV10, it missed over 50 measured formation enthalpies by 0.07 to 0.08 eV per atom and 147 volumes by 2.2% on average."}, "notes": ["A learned potential took the relaxation's first steps, and DFT finished it. No distortion of lower symmetry was looked for, except any that an order of spins or orbitals brings, so the crystal may be unstable against one.", "The values with spin–orbit coupling rest on a further run, with no atom moved and the spins started along c. All the others leave it out. With Pa to Cm we haven't tested the coupling's effect on the formation energy against measurement, and it can differ much between functionals and between programs.", "The hull is built from a list of measured and predicted phases of these elements, in the same method. Most of those were relaxed by a learned potential and then loosely by DFT, which in a few left the potential's cell as it was.", "In our tests the cohesive energies of 22 transition metals missed by 0.4 eV per atom on average, and a compound carries its elements' errors in proportion.", "In our tests the cohesive energies of Th to Cm missed by up to 1 eV per atom.", "A label such as O1 counts that element's sites, in the structure's order.", "The formation energy is relative to bcc Ba, α-Np, bcc Nb and O₂ molecules.", "Our list of phases has no other structure of this formula, so none was compared.", "A partly filled 5f shell has several states in r²SCAN, and a calculation can end in one that is up to 0.1 eV per atom above the lowest, with another gap and another ranking of the magnetic orders.", "The moments on neptunium are the spins alone, without the orbital moment, which opposes the spin and is usually as large or larger. The real moments on neptunium, and their order, may be quite different, or they may vanish.", "Neptunium has no stable isotope, so this crystal is radioactive.", "Without a U, r²SCAN can turn an insulating oxide or halide with moments into a metal.", "r²SCAN can give a metal moments that are too large, or that the real one lacks, and can choose the wrong order."], "caution": "Some of these results are doubtful; see the notes after them.", "values": {"formation_energy_eV_per_atom": -3.238, "energy_above_hull_meV_per_atom": 37, "cohesive_energy_eV_per_atom": 6.43, "band_gap_eV": 0.0, "states_at_fermi_level_per_eV_per_atom": 0.07, "unenhanced_sommerfeld_coefficient_mJ_per_K2_per_mol_of_atoms": 0.17, "density_g_per_cm3": 7.39, "volume_Å3_per_atom": 15.74, "magnetic_order": "ferromagnetic", "kind_of_order_is_decided_in_this_method": false, "net_moment_μB_per_formula_unit": 4.0, "formation_energy_with_spin_orbit_eV_per_atom": -3.226, "band_gap_with_spin_orbit_eV": 0.0, "states_at_fermi_level_with_spin_orbit_per_eV_per_atom": 0.17, "dimensions_of_bonding": 3, "is_polar": false, "nearest_neighbours_Å": {"Nb–O": 2.01, "Np–O": 2.31, "Ba–O": 2.76}, "neighbours": {"Ba": "12 O at 2.76 to 3.36 Å [distorted BaO₁₂ cuboctahedron]", "Np": "6 O (4 at 2.31 and 2 at 2.32 Å) [NpO₆ octahedron, angles 87 to 93°]", "Nb": "6 O (4 at 2.01 and 2 at 2.02 Å) [NbO₆ octahedron]", "O1": "1 Nb at 2.02 Å, 1 Np at 2.32 Å and 4 Ba (1 at 2.76, 2 at 3.04 and 1 at 3.36 Å)", "O2": "1 Nb at 2.01 Å, 1 Np at 2.31 Å and 4 Ba (2 at 2.79 to 2.84 and 2 at 3.20 to 3.32 Å)"}, "shortest_distances_of_other_pairs_Å": {"Ba–Nb": 3.68, "Ba–Np": 3.7}, "lowest_mixture_of_other_formulas": [{"formula": "BaNbO3", "space_group": "Pm-3m", "share_of_atoms": 0.5, "formation_energy_eV_per_atom": -3.116, "structure_is_from": "the Materials Project"}, {"formula": "BaNpO3", "space_group": "Pnma", "share_of_atoms": 0.5, "formation_energy_eV_per_atom": -3.433, "structure_is_by_analogy": true}], "energy_above_that_mixture_meV_per_atom": 37}, "structure": {"cell": {"a": 10.455, "b": 6.017, "c": 6.102, "beta": 124.91}, "sites": [["Ba", "4i", 0.2467, 0, 0.7393], ["Np", "2a", 0, 0, 0], ["Nb", "2d", 0, 0.5, 0.5], ["O", "4i", 0.2682, 0, 0.211], ["O", "8j", 0.033, 0.2639, 0.3032]], "relaxed_in": "r²SCAN", "before_relaxation": {"source": "a calculated one, made by putting other elements into a structure from the Materials Project or the Crystallography Open Database and relaxing it with the learned potential PET-OMat", "space_group": "C2/m", "cell": {"a": 10.501, "b": 6.063, "c": 6.09, "beta": 125.25}, "sites": [["Ba", "4i", 0.2495, 0, 0.7485], ["Np", "2a", 0, 0, 0], ["Nb", "2d", 0, 0.5, 0.5], ["O", "4i", 0.2598, 0, 0.2282], ["O", "8j", 0.0162, 0.2593, 0.2761]]}}, "notes_on_the_results": {"notes": ["The states at the Fermi level are averaged over about 0.1 eV. Its bands overlap so little that this average may be what gives it most of them, so they and the Sommerfeld coefficient are only rough.", "Through its 12 O, Ba shares faces with 6 Ba, 4 Np and 4 Nb, and corners with 12 Ba. Through its 6 O, Np shares faces with 8 Ba, and corners with 6 Nb. Through its 6 O, Nb shares faces with 8 Ba, and corners with 6 Np.", "The magnetic order is undecided, since the lowest states are too close to rank with confidence.", "Any gap is under 0.05 eV, as the valence and conduction bands touch or nearly do. r²SCAN puts the filled 5f levels of neptunium too high and the empty ones too low, which can close a gap, and then makes its magnetic order unreliable.", "With spin–orbit coupling it has no gap, as the valence and conduction bands, of both spins together, touch. Without it there is none, as they touch."]}, "run_times": {"relaxation_and_ground_state": ["The learned potential PET-OMat, first guess at the structure, which DFT may not use (10 atoms): 7 s on 4 vCPUs (AMD EPYC).", "r²SCAN single point, 5 runs (spin-polarised): from 27 s (10 atoms, 4×4×4 k-mesh) to 6.7 min (20 atoms, 256 k-points) on 4 vCPUs (Intel Xeon), summing to 14 min.", "r²SCAN single point, 6 runs (20 atoms, spin-polarised): from 35 s (64 k-points, light settings) to 4.7 min (256 k-points) on 16 vCPUs (Intel Xeon), summing to 8.5 min.", "r²SCAN relaxation, 2 runs (spin-polarised): 8.1 min (20 atoms, 64 k-points, 6 steps) and 12 min (10 atoms, 6×6×6 k-mesh, 14 steps) on 4 vCPUs (Intel Xeon 6975P-C).", "r²SCAN relaxation (20 atoms, 64 k-points, spin-polarised, 5 steps): 4.8 min on 16 vCPUs (Intel Xeon).", "r²SCAN single point with band energies, 3 runs (10 atoms, 8×8×8 k-mesh, spin-polarised): from 4.0 min (bands at 33 k-points) to 5.3 min (bands at 400 k-points) on 4 vCPUs (Intel Xeon), summing to 14 min.", "r²SCAN single point with density of states (10 atoms, 5×5×5 k-mesh, 10×10×10 k-mesh for the density of states, spin-polarised): 90 s on 4 vCPUs (Intel Xeon 6975P-C).", "r²SCAN+SOC single point with density of states (10 atoms, 5×5×5 k-mesh, 10×10×10 k-mesh for the density of states): 56 s on one H100 GPU.", "r²SCAN+SOC single point with band energies (10 atoms, 5×5×5 k-mesh, bands at 14 k-points): 17 min on 4 vCPUs (Intel Xeon 6975P-C).", "Together these used 7.9 vCPU-hours and 56 s of an H100."]}}